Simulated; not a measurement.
{"formula": "V2OF5", "space_group": "Pc", "property": "relaxed structure and formation energy", "method": {"name": "r²SCAN+U (U = 1 eV on V)", "program": "dft", "known_error": "On oxides and halides with a U in our tests, it missed measured formation enthalpies by 0.03 eV per atom and volumes by 1% on average. Its competing phases and elements may have used any of our builds. Put on one zero, their energies agreed within 0.13 meV per atom in nine of ten, but about one magnetic run in fifty ended in another state."}, "notes": ["The hull is built from a list of measured and predicted phases of these elements, in the same method. Most of those were relaxed by a learned potential and then loosely by DFT, which in a few left the potential's cell as it was.", "The energies of the metals with a U, and of O₂, F₂ and Cl₂, each have a shift that is fitted to measured formation enthalpies.", "In our tests on fluorides of Cr and Co, the method favoured the metal's higher valence by about 0.2 eV per metal atom, which bears on the energy above the hull.", "A label such as V1 counts that element's sites, in the structure's order.", "The formation energy is relative to V's fitted energy, O₂'s fitted energy and F₂'s fitted energy.", "In our tests on five chlorides and bromides, the gap in r²SCAN with a U was up to 1.5 eV too narrow. We have tested no fluoride, whose gap may be several eV too narrow.", "r²SCAN+U can choose the wrong magnetic order, or give one to a crystal that really has none."], "caution": "Some of these results are doubtful; see the notes after them.", "structure": {"cell": {"a": 5.293, "b": 5.103, "c": 7.413, "beta": 93.36}, "sites": [["V", "2a", 0, 0.0017, 0], ["V", "2a", 0.4735, 0.4825, 0.995], ["O", "2a", 0.217, 0.3036, 0.9602], ["F", "2a", 0.3031, 0.196, 0.5548], ["F", "2a", 0.5097, 0.3935, 0.2518], ["F", "2a", 0.7003, 0.1963, 0.9456], ["F", "2a", 0.79, 0.3083, 0.5496], ["F", "2a", 0.9996, 0.1044, 0.2511]], "relaxed_in": "r²SCAN+U (U = 1 eV on V)", "before_relaxation": {"source": "a calculated one from the Materials Project", "space_group": "Pc", "cell": {"a": 5.279, "b": 5.06, "c": 7.396, "beta": 93.58}, "sites": [["V", "2a", 0, 0.006, 0], ["V", "2a", 0.473, 0.4842, 0.9974], ["O", "2a", 0.21, 0.2991, 0.9618], ["F", "2a", 0.3008, 0.1949, 0.5604], ["F", "2a", 0.5076, 0.3882, 0.2543], ["F", "2a", 0.6954, 0.1932, 0.9454], ["F", "2a", 0.7913, 0.3072, 0.5539], ["F", "2a", 0.9964, 0.1092, 0.2526]]}}, "values": {"formation_energy_eV_per_atom": -3.034, "energy_above_hull_meV_per_atom": 6, "band_gap_eV": 1.24, "gap_is_direct": false, "least_direct_gap_eV": 1.33, "density_g_per_cm3": 3.54, "volume_Å3_per_atom": 12.49, "magnetic_order": "ferromagnetic", "kind_of_order_is_decided_in_this_method": true, "net_moment_μB_per_formula_unit": 3.0, "dimensions_of_bonding": 3, "is_polar": true, "nearest_neighbours_Å": {"V–O": 1.64, "V–F": 1.89}, "neighbours": {"V1": "5 F at 1.89 to 1.98 Å and 1 O at 1.95 Å [VF₅O octahedron]", "V2": "1 O at 1.64 Å and 5 F at 1.93 to 2.01 Å [VOF₅ octahedron, uneven bonds, angles 84 to 99°]", "O": "2 V at 1.64 and 1.95 Å (154° apart)", "F1, F2, F3, F4 and F5": "2 V at 1.89 to 2.01 Å (142 to 151° apart)"}, "shortest_distances_of_other_pairs_Å": {"V–V": 3.51}, "lowest_mixture_of_other_formulas": [{"formula": "V4OF11", "space_group": "C2", "share_of_atoms": 0.5, "formation_energy_eV_per_atom": -3.117, "structure_is_from": "the Materials Project"}, {"formula": "V4O3F9", "space_group": "P1", "share_of_atoms": 0.5, "formation_energy_eV_per_atom": -2.96, "structure_is_from": "the Materials Project"}], "energy_above_that_mixture_meV_per_atom": 4}, "notes_on_the_results": {"notes": ["DFT reaches this structure both by itself and after a learned potential has taken the relaxation's first steps. No distortion of lower symmetry was looked for, except any that an order of spins or orbitals brings, so the crystal may be unstable against one.", "Through its 1 O and 5 F, each V shares corners with 6 V (V–O/F–V 142 to 154°).", "The crystal lies 6 meV per atom above another structure of this formula, one from the Materials Project in space group P3_2. That structure has a formation energy of −3.040 eV per atom and 12.5 Å³ per atom, and is listed with 24 atoms in its primitive cell. On its own mesh of k-points, that structure's gap is 1.5 eV in r²SCAN+U (a full calculation may find another magnetic order, and a gap that differs by about 1 eV).", "Occupations of the d shells' natural orbitals, out of 1 for each spin, with U = 1 eV on V: V1, majority 0.95 × 2, 0.21, 0.20, 0.14 and minority 0.19, 0.18, 0.09, 0.07 × 2; V2, majority 0.98, 0.36, 0.35, 0.29, 0.19 and minority 0.28, 0.18 × 3, 0.07.", "The electrons with a U may settle in several states, and this is the lowest that a search found in this cell.", "The band gap is indirect, from the zone-boundary point k = (0.5, 0.5, 0) to Γ. Both edges of the gap belong to the majority spin. The least direct gap within one spin lies at the zone-boundary point k = (0.5, 0, 0). Here k is in the reciprocal axes of the conventional cell."]}, "run_times": {"relaxation_and_ground_state": ["The learned potential PET-OMat, first guess at the structure, which DFT may not use (16 atoms): 12 s on 4 vCPUs (AMD EPYC).", "r²SCAN+U single point, 27 runs: from 14 s (16 atoms, 24 k-points, spin-polarised, light settings) to 82 s (32 atoms, 16 k-points, spin-polarised, light settings) on 4 vCPUs (Intel Xeon), summing to 21 min.", "r²SCAN+U single point, 7 runs (spin-polarised): from 31 s (16 atoms, 192 k-points) to 3.5 min (32 atoms, 96 k-points) on 16 vCPUs (Intel Xeon), summing to 9.5 min.", "r²SCAN+U search for the lowest filling of the orbitals, 3 runs (16 atoms, spin-polarised, light settings): from 25 s to 2.4 min (both of those: 18 k-points) on 4 vCPUs (Intel Xeon), summing to 5.0 min.", "r²SCAN+U relaxation, 7 runs (spin-polarised): from 28 s (16 atoms, 48 k-points, 8 steps) to 2.8 min (16 atoms, 192 k-points, 5 steps) on 16 vCPUs (Intel Xeon), summing to 7.4 min.", "r²SCAN+U single point with band energies, 2 runs (16 atoms, 192 k-points, spin-polarised): 41 s (bands at 41 k-points) and 70 s (bands at 120 k-points) on 16 vCPUs (Intel Xeon).", "Together these used 6.7 vCPU-hours."]}}